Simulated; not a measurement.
{"material": "amorphous Ti₅₃Ta₂₇La₂₀ oxide", "family": "optical oxide films and glasses", "design": {"base": "Ti", "second": "La", "second_percent": 20, "third": "Ta", "third_percent": 27, "fourth": null, "fourth_percent": 0}, "nominal_atomic_percent": {"La": 6.59, "O": 67.05, "Ta": 8.9, "Ti": 17.46}, "method": "One cell of this glass, which learned potentials quenched from the melt and DFT then relaxed. One cell's values scatter about the glass's. Springs kept the hot anions from pairing. So fast a quench leaves more disorder than a real glass has, and the composition may really crystallise or unmix. VASP then calculated the cells in r²SCAN+rVV10 at one k-point, without spin. A cell counts as relaxed if no force is over 0.15 eV/Å. A learned potential proposes how the ions follow a strain or a field, and directions in which it slides are pinned. That can leave one cell's modulus a fifth too high. The moduli are Voigt's averages, an upper bound. Neighbours are counted within 1.32 times the cation's usual distance to its three nearest anions, and their means are over the cations. The mean bond length averages each kind of bond's median. The formation energy is from the elements' crystals and molecules, whose runs had their own cutoff and k-meshes, with no correction. The electrons' responses are plain r²SCAN's. The spectrum is of independent electrons on a finer mesh, with the empty bands raised by HSE06's shift. Tauc's line is fitted where α is 30,000 to 200,000 per cm, and no gap is given where it ends well below the cells' lowest transitions. The index is at 633 nm, from ε∞ in a finite field, with that spectrum's dispersion.", "check_against_measurements": {"summary": "Against measurements on dense films and bulk glasses of oxides and oxynitrides, this method's mean error, and its root-mean-square error in a change, were: density 1% low and 5% (45 cases); Young's modulus 18% low and 21% (29 cases); index 1% high and 3% (34 cases); dielectric constant κ 3% low and 37% (76 cases); Tauc gap 13% low and 23% (31 cases, and 1 with no value). Over amorphous materials of all sorts, they were 1% high and 2% for 50 bond lengths, and 1% high and 13% for 53 coordination numbers. No formation energy or thermal conductivity was compared.", "properties": {"density": {"bar": "met", "least_change_taken_as_resolved": "12%"}, "Young's modulus": {"bar": "missed, with an error in a change of 21% (23% among films), against a bar of 11% and 64% for predicting no change", "least_change_taken_as_resolved": "26%"}, "refractive index": {"bar": "missed, with an error in a change of 4.1% among films, against a bar of 3.5% and 19% for predicting no change", "least_change_taken_as_resolved": "7%"}, "dielectric constant κ": {"bar": "missed, with an error in a change of 37% (45% among films), against a bar of 15% and 90% for predicting no change", "least_change_taken_as_resolved": "57%"}, "Tauc gap": {"bar": "missed, with an error in a change of 23%, against a bar of 9% and 39% for predicting no change", "least_change_taken_as_resolved": "26%"}, "mean bond length": {"bar": "missed, with an error in a change of 2.7% among films, against a bar of 2% and 22% for predicting no change", "least_change_taken_as_resolved": "4%"}, "mean coordination number": {"bar": "missed, with an error in a change of 13% (15% among films), against a bar of 10% and 69% for predicting no change", "least_change_taken_as_resolved": "17%"}}}, "atoms_in_the_cell": {"La": 7, "O": 69, "Ta": 9, "Ti": 18}, "density_g_per_cm3": 5.823, "youngs_modulus_gpa": 98.827, "mean_coordination": 6.206, "mean_bond_length_angstrom": 2.11, "formation_energy_ev_per_atom": -3.354, "bulk_modulus_gpa": 107.91, "shear_modulus_gpa": 36.674, "failures": [], "structure_from_the_learned_potential": {"cubic_cell_side_angstrom": 10.954, "positions_angstrom": {"La": [[5.543, 9.663, 0.703], [5.355, 10.132, 6.662], [3.9, 2.076, 4.056], [2.896, 6.285, 9.586], [4.514, 3.414, 8.122], [9.609, 8.584, 5.748], [1.058, 6.899, 2.334]], "O": [[6.788, 8.22, 10.075], [8.687, 4.193, 5.4], [2.754, 1.766, 8.74], [4.351, 5.586, 6.686], [7.018, 10.823, 9.922], [3.228, 10.088, 7.785], [3.178, 2.643, 6.197], [3.091, 10.677, 4.871], [7.982, 9.245, 4.468], [0.107, 8.514, 0.579], [10.397, 10.839, 4.611], [5.468, 9.378, 4.502], [0.99, 9.164, 5.971], [2.126, 9.362, 2.537], [9.509, 4.885, 8.077], [9.075, 9.782, 10.745], [3.141, 10.573, 10.805], [3.089, 6.662, 0.964], [7.992, 4.263, 1.659], [6.186, 3.686, 5.939], [1.639, 5.375, 4.646], [10.091, 5.544, 3.2], [9.931, 3.958, 10.657], [0.515, 5.952, 9.245], [9.389, 7.685, 9.455], [5.761, 5.756, 1.416], [6.127, 2.887, 3.405], [7.273, 8.206, 7.6], [3.468, 4.356, 2.361], [9.841, 9.611, 8.159], [4.56, 5.544, 4.243], [7.704, 5.707, 9.994], [3.283, 4.02, 10.416], [2.115, 4.353, 7.943], [7.059, 3.338, 8.679], [2.968, 7.255, 3.624], [7.618, 10.663, 7.505], [8.873, 1.439, 9.785], [4.195, 10.635, 2.438], [1.122, 0.793, 6.942], [6.88, 6.75, 4.687], [5.905, 1.051, 5.267], [6.165, 3.006, 0.522], [10.491, 3.174, 3.281], [1.126, 2.32, 0.161], [1.22, 1.54, 4.18], [10.46, 6.201, 5.997], [0.543, 0.047, 9.78], [8.123, 2.132, 6.797], [0.138, 2.668, 8.495], [9.348, 2.027, 1.34], [5.005, 8.098, 2.486], [6.942, 5.701, 7.309], [1.909, 6.723, 7.055], [7.586, 8.388, 1.88], [4.615, 7.674, 8.548], [5.295, 5.382, 9.658], [0.947, 4.636, 1.366], [0.69, 0.493, 1.91], [1.51, 8.594, 8.959], [3.048, 1.822, 1.832], [5.508, 1.242, 8.15], [6.943, 0.681, 1.416], [9.83, 6.188, 0.851], [8.361, 1.73, 3.68], [10.254, 8.238, 3.233], [9.3, 10.625, 2.123], [0.358, 3.742, 6.211], [3.56, 8.226, 5.763]], "Ta": [[9.437, 8.814, 1.704], [9.932, 4.245, 1.722], [10.411, 1.179, 3.172], [9.648, 5.868, 9.93], [3.674, 9.114, 3.733], [6.263, 6.873, 8.787], [7.332, 1.421, 8.469], [8.087, 9.353, 8.943], [2.439, 3.461, 0.971]], "Ti": [[1.232, 0.1, 5.319], [6.491, 4.721, 0.172], [0.56, 5.309, 7.426], [7.231, 2.51, 2.084], [7.193, 2.222, 5.046], [8.468, 0.505, 0.468], [10.634, 2.24, 10.054], [1.595, 2.629, 7.139], [10.373, 4.741, 4.856], [4.223, 6.101, 2.31], [2.263, 8.583, 7.071], [2.455, 0.007, 1.554], [6.761, 8.254, 3.693], [3.013, 6.216, 5.314], [5.829, 5.457, 5.594], [8.068, 4.154, 7.206], [10.949, 9.206, 9.718], [2.339, 0.117, 9.121]]}}, "structure_relaxed_by_dft": {"cubic_cell_side_angstrom": 10.92, "positions_angstrom": {"La": [[5.507, 9.654, 0.701], [5.379, 10.043, 6.669], [3.88, 2.027, 4.049], [2.888, 6.256, 9.529], [4.487, 3.378, 8.068], [9.545, 8.562, 5.753], [1.063, 6.891, 2.284]], "O": [[6.738, 8.203, 10.025], [8.671, 4.216, 5.385], [2.73, 1.78, 8.713], [4.359, 5.554, 6.645], [6.997, 10.791, 9.899], [3.247, 10.061, 7.764], [3.153, 2.626, 6.168], [3.036, 10.622, 4.855], [7.934, 9.286, 4.461], [0.117, 8.483, 0.578], [10.354, 10.776, 4.618], [5.435, 9.36, 4.479], [0.982, 9.104, 5.98], [2.112, 9.308, 2.497], [9.482, 4.883, 8.06], [9.045, 9.744, 10.717], [3.145, 10.549, 10.755], [3.105, 6.669, 0.921], [7.967, 4.24, 1.686], [6.188, 3.671, 5.93], [1.641, 5.318, 4.671], [10.078, 5.547, 3.196], [9.889, 3.955, 10.625], [0.517, 5.956, 9.215], [9.357, 7.673, 9.409], [5.756, 5.727, 1.351], [6.098, 2.861, 3.418], [7.255, 8.199, 7.551], [3.451, 4.374, 2.361], [9.83, 9.604, 8.136], [4.59, 5.555, 4.21], [7.663, 5.721, 9.948], [3.32, 3.992, 10.375], [2.095, 4.325, 7.921], [7.035, 3.344, 8.666], [2.941, 7.202, 3.595], [7.623, 10.646, 7.486], [8.823, 1.455, 9.789], [4.158, 10.605, 2.437], [1.139, 0.752, 6.969], [6.912, 6.769, 4.696], [5.877, 1.02, 5.282], [6.169, 2.966, 0.509], [10.464, 3.176, 3.29], [1.134, 2.328, 0.139], [1.185, 1.545, 4.222], [10.449, 6.208, 5.991], [0.538, 0.059, 9.776], [8.098, 2.134, 6.782], [0.101, 2.641, 8.452], [9.321, 2.024, 1.355], [4.979, 8.06, 2.483], [6.94, 5.694, 7.269], [1.941, 6.686, 7.052], [7.535, 8.379, 1.866], [4.582, 7.673, 8.459], [5.265, 5.366, 9.577], [0.947, 4.625, 1.352], [0.688, 0.517, 1.918], [1.515, 8.583, 8.932], [3.041, 1.82, 1.821], [5.48, 1.208, 8.154], [6.923, 0.662, 1.448], [9.772, 6.195, 0.859], [8.353, 1.709, 3.693], [10.21, 8.209, 3.235], [9.287, 10.577, 2.12], [0.34, 3.721, 6.206], [3.541, 8.184, 5.712]], "Ta": [[9.4, 8.752, 1.689], [9.904, 4.242, 1.726], [10.358, 1.173, 3.193], [9.611, 5.851, 9.894], [3.641, 9.062, 3.723], [6.236, 6.862, 8.723], [7.304, 1.422, 8.462], [8.07, 9.333, 8.923], [2.448, 3.454, 0.961]], "Ti": [[1.207, 0.077, 5.326], [6.452, 4.692, 0.099], [0.561, 5.305, 7.403], [7.195, 2.518, 2.069], [7.16, 2.188, 5.038], [8.448, 0.495, 0.501], [10.594, 2.227, 10.024], [1.563, 2.601, 7.108], [10.366, 4.739, 4.834], [4.231, 6.089, 2.274], [2.278, 8.551, 7.066], [2.431, 0.003, 1.532], [6.744, 8.259, 3.687], [3.025, 6.183, 5.299], [5.847, 5.443, 5.551], [8.049, 4.139, 7.169], [10.917, 9.184, 9.696], [2.32, 0.124, 9.072]]}}, "run_times": ["melt and quench on the learned potential PET-MAD-S 1.6 (with VASP's single points, to correct its pressure), 6 runs (103 to 104 atoms): 8,333 to 12,894 s each on 4 vCPUs (AMD EPYC).", "r²SCAN+rVV10 relaxation in VASP, 6 runs (103 to 104 atoms): 512 to 4,664 s each on 16 vCPUs (AMD EPYC, Intel Xeon).", "r²SCAN response to a field in VASP, 4 runs (103 to 104 atoms): 2,698 to 6,943 s each on 16 vCPUs (AMD EPYC, Intel Xeon).", "r²SCAN+rVV10 force constants in VASP, 4 runs (103 to 104 atoms): 977 to 2,395 s each on 16 vCPUs (AMD EPYC, Intel Xeon).", "r²SCAN+rVV10 elastic constants in VASP, 6 runs (103 to 104 atoms): 1,675 to 3,635 s each on 16 vCPUs (AMD EPYC, Intel Xeon).", "HSE06 levels in VASP, 4 runs (103 to 104 atoms): 422 to 857 s each on 16 vCPUs (AMD EPYC, Intel Xeon).", "r²SCAN optical spectrum in VASP, 4 runs (103 to 104 atoms): 841 to 1,254 s each on 16 vCPUs (AMD EPYC, Intel Xeon)."]}